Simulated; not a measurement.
{"formula": "CaFeAl9", "space_group": "P6_3/mmc", "property": "relaxed structure and formation energy", "method": {"name": "r²SCAN", "program": "dft", "known_error": "On alloys and other crystals with few anions or none in our tests, it missed measured formation enthalpies by 0.05 eV per atom and volumes by 1.5% on average. Its competing phases and elements may have used one too. Put on one zero, their energies agreed within 0.13 meV per atom in nine of ten, but about one magnetic run in fifty ended in another state."}, "notes": ["A learned potential took the relaxation's first steps, and DFT finished it. No distortion of lower symmetry was looked for, except any that an order of spins or orbitals brings, so the crystal may be unstable against one.", "The hull is built from a list of measured and predicted phases of these elements, in the same method. Most of those were relaxed by a learned potential and then loosely by DFT, which in a few left the potential's cell as it was.", "In our tests the cohesive energies of 22 transition metals missed by 0.4 eV per atom on average, and a compound carries its elements' errors in proportion.", "The states at the Fermi level are averaged over about 0.1 eV.", "A label such as Al1 counts that element's sites, in the structure's order.", "The formation energy is relative to fcc Ca, ferromagnetic bcc Fe and fcc Al.", "Our list of phases has no other structure of this formula, so none was compared.", "r²SCAN puts the magnetic metals Cr, Fe and Co too low in energy beside many of their compounds, so one that has been made can seem unstable, most of all where that element is among its competing phases. In our tests, the formation energies of CoSb, Co₂P, Zr₂Co, HfCo₂, FeGe, FeSi and Cr₃Si lay about 0.1 to 0.2 eV per atom above measured ones, but those of Pt's alloys with Cr or Fe (CrPt₃, FePt, FePt₃ and Fe₃Pt) lay about as far below."], "structure": {"cell": {"a": 7.414, "c": 8.078}, "sites": [["Ca", "2b", 0, 0, 0.25], ["Fe", "2c", "1/3", "2/3", 0.25], ["Al", "6h", 0.5233, 0.0466, 0.25], ["Al", "12k", 0.2096, 0.4192, 0.0217]], "relaxed_in": "r²SCAN", "before_relaxation": {"source": "a guess, made by putting other elements into another crystal's structure, and relaxing or resizing it with learned potentials", "space_group": "P6_3/mmc", "cell": {"a": 7.345, "c": 8.148}, "sites": [["Ca", "2b", 0, 0, 0.25], ["Fe", "2c", "1/3", "2/3", 0.25], ["Al", "6h", 0.5257, 0.0514, 0.25], ["Al", "12k", 0.2096, 0.4192, 0.0236]]}}, "values": {"formation_energy_eV_per_atom": -0.173, "energy_above_hull_meV_per_atom": 15, "cohesive_energy_eV_per_atom": 3.73, "band_gap_eV": 0.0, "states_at_fermi_level_per_eV_per_atom": 0.29, "unenhanced_sommerfeld_coefficient_mJ_per_K2_per_mol_of_atoms": 0.69, "density_g_per_cm3": 2.93, "volume_Å3_per_atom": 17.48, "magnetic_order": "none", "dimensions_of_bonding": 3, "is_polar": false, "nearest_neighbours_Å": {"Fe–Al": 2.43, "Ca–Al": 3.26}, "neighbours": {"Ca": "18 Al (6 at 3.26, 6 at 3.47 and 6 at 3.72 Å)", "Fe": "9 Al (6 at 2.43 and 3 at 2.44 Å) [tricapped trigonal prism]", "Al1": "1 Fe at 2.44 Å, 8 Al (4 at 2.79 and 4 at 2.83 Å) and 2 Ca at 3.72 Å [2 more Al at 3.19 Å]", "Al2": "1 Fe at 2.43 Å, 8 Al at 2.71 to 2.83 Å and 2 Ca at 3.26 and 3.47 Å"}, "lowest_mixture_of_other_formulas": [{"formula": "CaFe2Al10", "space_group": "Cmcm", "share_of_atoms": 0.591, "formation_energy_eV_per_atom": -0.234, "structure_is_from": "Alexandria"}, {"formula": "Al", "share_of_atoms": 0.273}, {"formula": "CaAl2", "space_group": "Fd-3m", "share_of_atoms": 0.136, "formation_energy_eV_per_atom": -0.363, "structure_is_from": "the Materials Project"}], "energy_above_that_mixture_meV_per_atom": 15}, "notes_on_the_results": {"notes": ["The relaxed crystal is itself among the listed phases, one built by analogy with a form of CaNiAl₉.", "No lower state came from starting with parallel or opposed spins."]}, "run_times": {"relaxation_and_ground_state": ["The learned potential PET-OMat, first guess at the structure, which DFT may not use (22 atoms): 11 s on 4 vCPUs (AMD EPYC).", "r²SCAN single point, 4 runs (22 atoms): from 11 s (135 k-points, light settings) to 16 s (162 k-points, light settings) on 4 vCPUs (AMD EPYC), summing to 57 s.", "r²SCAN single point, 11 runs: from 7 s (22 atoms, 5×5×5 k-mesh, spin-polarised, light settings) to 33 s (44 atoms, 90 k-points, spin-polarised, light settings) on 16 vCPUs (AMD EPYC), summing to 3.0 min.", "r²SCAN relaxation, 5 runs: from 9 s (22 atoms, 5×5×5 k-mesh, 6 steps) to 58 s (44 atoms, 48 k-points, spin-polarised, 7 steps) on 16 vCPUs (AMD EPYC), summing to 3.3 min.", "r²SCAN single point with band energies (22 atoms, 135 k-points, bands at 72 k-points): 14 s on 16 vCPUs (AMD EPYC).", "Together these used 1.8 vCPU-hours."]}}